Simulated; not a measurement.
{"material": "amorphous SiO₂/largely crystalline HfO₂ with an oxide layer of 75% Li and 25% Ga", "family": "dipole layers between amorphous silica and largely crystalline hafnia", "design": {"dopant": "Li", "codopant": "Ga", "share": 25}, "added_cations_1e14_per_cm2": {"Ga": 1.81, "Li": 5.44}, "method": "Learned potentials made this structure. NEP89 quenched the two films, and PET-MAD relaxed them, and then, with every mass set to 25 u, melted the middle of the stack at 5000 K, held it at 3200 K for 4.5 ps, cooled it to 1400 K in 9 ps and then to 100 K, and relaxed it. r²SCAN at 500 eV (PAW, Γ point, dipole correction) then relaxed it for up to 12 steps, towards 0.12 eV/Å. Atoms tagged 0 stayed where the potentials put them, and those tagged 2 moved as one body. The undoped stacks' and crystalline oxides' values were calculated beforehand in the DFT code, with the same PAW files. A threshold shift is the vacuum step of a blank, which is the same stack with a layer of HfO₂, less this stack's.", "check_against_measurements": "This method missed its check: for six elements, differences between mean shifts were 0.32 V off, where 0.25 was allowed and predicting no change gives 0.44. That supports a large change's direction, and not its size. The other quantities are unchecked. No measured shift was compared for Ga. No measured shift was compared for Li.", "limits": "There is no silicon channel, gate metal or fixed charge, and the layer was put at the interface by hand. The potentials have no explicit long-range electrostatics. PET-MAD's energies favour large dipoles more than r²SCAN's do, so it probably exaggerates differences between layers. The slab's free faces can set its gap. The melt's height is fixed by an assumed volume for each oxide, which the added thickness mostly repeats.", "note": "This is one small glass. Its step scatters from glass to glass by 0.6 to 1.2 V, depending on the layer, so only the mean of many is a prediction. A state's shares are as the DFT code divides it among the atoms, and another division would give other shares.", "zero_of_the_shifts": "The blank only adds HfO₂ to HfO₂, which should shift nothing, yet its vacuum step lies 0.26 ± 0.05 V from that of the stack with no layer, for an unknown cause. So the zero of these shifts is unsure by about that much, and those from the blank were mostly more negative than the measured ones.", "threshold_shift_of_all_cells_V": {"mean": -0.715, "standard_error": 0.075, "cells": 126, "mean_from_the_stack_with_no_layer": -0.449}, "r2SCAN": {"vacuum_step_hafnia_less_silica_eV": 0.897, "slab_gap_eV": 3.057, "highest_filled_state_shares": {"O": 0.95, "Si": 0.0, "Hf": 0.05, "Ga": 0.0, "Li": 0.0}, "lowest_empty_state_shares": {"O": 0.68, "Si": 0.27, "Hf": 0.02, "Ga": 0.0, "Li": 0.03}, "threshold_shift_V": -2.49, "largest_force_left_eV_per_angstrom": 0.098, "dopants": {"Ga": {"effective_coordination_number": 4.39, "oxygen_bond_angstrom": 1.88, "share_of_its_oxygens_on_Si": 0.0, "share_of_its_oxygens_on_Hf": 1.0}, "Li": {"effective_coordination_number": 3.06, "oxygen_bond_angstrom": 1.95, "share_of_its_oxygens_on_Si": 0.55, "share_of_its_oxygens_on_Hf": 0.7}}, "Si_O_Si_bridges": 42, "oxygens_on_one_Si": 12, "O_O_bonds": 0}, "structure_from_the_learned_potentials": {"cell_angstrom": [10.5, 10.5, 28.0], "elements": "O O O Si O Si O Si O O O Si Si O Si O Si O O Si O O O Si Si O O O Si Si O Si O Si O Si O Si O Si O O Si O Si O O O O Si O O O O O O O O O O Si O Si O Si O O O O O Si O O O O O Hf O Hf Hf Hf Hf O O O O Hf O O Hf O O Hf O O Hf O O Hf O O O Hf O O O O Hf O Hf Hf O O O Hf O Hf O Hf O Hf O O Hf O O O O O O O O O O Hf Hf O Hf O Hf O O Hf O Ga O O Li Li Li Li Ga Li Li O O O O", "tags": "00010110010111000001011011011100011010101001101101001010110000110101000111112111221121212222221222112111212122122211121211122221211211212212211211111111111111", "positions_angstrom": [[5.747, 2.725, 7.833], [1.735, 3.892, 5.864], [0.318, 4.396, 8.011], [6.083, 3.272, 9.32], [6.294, 5.914, 7.693], [6.509, 4.29, 13.243], [1.69, 4.126, 10.403], [0.259, 4.372, 6.384], [9.318, 0.576, 5.603], [7.915, 4.894, 12.498], [5.131, 6.697, 5.597], [10.319, 8.395, 11.942], [0.657, 4.963, 9.507], [10.001, 9.933, 12.454], [8.843, 1.992, 6.263], [10.344, 5.91, 5.98], [7.461, 5.685, 8.795], [9.013, 8.357, 6.243], [1.593, 8.544, 7.967], [6.628, 9.272, 11.184], [6.5, 4.325, 5.642], [5.533, 8.79, 10.064], [1.882, 0.581, 13.968], [5.953, 2.95, 6.244], [1.565, 7.972, 9.47], [6.417, 8.248, 12.479], [3.918, 0.04, 8.83], [9.824, 5.054, 10.563], [8.598, 5.855, 11.378], [4.212, 8.952, 9.189], [9.634, 3.344, 5.773], [9.035, 6.769, 6.445], [1.346, 0.962, 8.635], [1.794, 2.085, 13.418], [2.972, 2.686, 12.421], [6.416, 5.857, 6.064], [0.32, 8.523, 10.375], [2.049, 9.017, 6.484], [6.563, 2.102, 10.303], [10.226, 0.905, 8.666], [7.491, 6.368, 10.269], [4.352, 7.884, 7.936], [3.193, 3.701, 6.592], [1.306, 6.415, 9.297], [5.712, 8.799, 13.89], [0.735, 9.336, 5.627], [2.97, 8.41, 10.116], [5.277, 4.99, 12.503], [9.304, 1.963, 7.832], [6.807, 1.611, 11.808], [8.743, 6.346, 8.017], [9.842, 10.011, 7.939], [0.427, 2.003, 12.37], [4.4, 3.028, 5.679], [8.069, 9.314, 10.591], [3.531, 5.275, 7.073], [4.828, 4.057, 9.956], [1.625, 3.191, 14.541], [7.236, 1.981, 5.928], [2.794, 10.474, 6.592], [9.833, 9.723, 6.339], [7.792, 6.409, 5.489], [9.814, 0.944, 11.828], [8.368, 1.499, 12.217], [3.943, 6.858, 6.7], [9.877, 0.953, 10.215], [7.516, 4.09, 9.112], [9.256, 7.172, 12.048], [2.828, 7.73, 5.886], [3.059, 2.506, 7.715], [2.815, 0.906, 7.944], [6.08, 0.179, 11.833], [6.363, 10.194, 14.461], [0.926, 8.088, 13.074], [2.625, 5.214, 17.965], [5.585, 5.517, 17.804], [0.479, 5.512, 22.08], [3.973, 7.898, 16.932], [7.669, 0.977, 15.337], [2.64, 7.323, 13.89], [2.23, 8.176, 20.976], [7.478, 5.513, 22.08], [8.069, 2.659, 16.554], [2.371, 8.116, 18.851], [7.479, 6.765, 20.497], [5.758, 0.05, 18.446], [9.228, 8.176, 20.979], [5.893, 2.779, 18.73], [7.476, 4.041, 20.693], [5.725, 2.925, 20.982], [0.477, 9.291, 20.693], [9.226, 4.365, 22.508], [7.479, 0.26, 22.086], [7.476, 1.514, 20.505], [0.554, 3.713, 17.034], [0.478, 0.259, 22.087], [5.733, 9.613, 22.508], [2.228, 4.362, 22.51], [2.262, 4.219, 16.236], [4.004, 3.203, 16.716], [7.481, 9.294, 20.689], [5.74, 7.881, 18.847], [7.42, 6.626, 18.438], [2.033, 8.779, 15.324], [5.723, 1.557, 22.459], [7.453, 7.887, 16.935], [2.226, 6.805, 22.448], [2.361, 9.364, 17.303], [5.728, 6.808, 22.45], [3.977, 5.512, 22.078], [6.18, 3.859, 16.76], [3.974, 4.039, 20.69], [9.226, 9.611, 22.511], [9.23, 1.555, 22.459], [3.522, 4.344, 11.506], [9.082, 7.936, 18.786], [5.667, 8.934, 17.016], [2.225, 1.552, 22.461], [0.286, 9.741, 14.769], [5.725, 4.367, 22.504], [4.31, 1.402, 17.773], [9.112, 2.46, 18.883], [4.116, 8.73, 13.523], [2.226, 2.922, 20.985], [0.478, 6.764, 20.495], [3.978, 6.765, 20.495], [2.23, 9.61, 22.506], [5.992, 1.719, 16.452], [9.23, 6.806, 22.452], [8.025, 10.439, 17.029], [4.1, 10.325, 16.447], [0.478, 1.512, 20.503], [6.528, 4.456, 14.844], [2.532, 5.856, 15.121], [9.226, 2.924, 20.984], [3.852, 6.572, 18.424], [3.975, 1.513, 20.503], [5.731, 8.176, 20.976], [8.066, 4.944, 17.559], [3.98, 0.26, 22.086], [3.982, 9.292, 20.692], [9.513, 0.8, 14.763], [7.361, 1.397, 18.38], [0.478, 4.039, 20.693], [9.204, 8.857, 17.156], [5.938, 7.782, 15.079], [9.421, 8.405, 15.298], [0.334, 3.742, 11.725], [9.03, 8.746, 9.246], [7.814, 7.38, 15.174], [0.619, 1.079, 18.614], [9.376, 3.644, 17.471], [3.368, 10.191, 14.622], [5.023, 6.835, 12.064], [3.025, 6.157, 12.215], [0.356, 9.85, 16.972], [6.35, 2.662, 12.961], [2.453, 0.734, 18.159]]}, "structure_after_r2SCAN": {"cell_angstrom": [10.5, 10.5, 28.0], "elements": "O O O Si O Si O Si O O O Si Si O Si O Si O O Si O O O Si Si O O O Si Si O Si O Si O Si O Si O Si O O Si O Si O O O O Si O O O O O O O O O O Si O Si O Si O O O O O Si O O O O O Hf O Hf Hf Hf Hf O O O O Hf O O Hf O O Hf O O Hf O O Hf O O O Hf O O O O Hf O Hf Hf O O O Hf O Hf O Hf O Hf O O Hf O O O O O O O O O O Hf Hf O Hf O Hf O O Hf O Ga O O Li Li Li Li Ga Li Li O O O O", "tags": "00010110010111000001011011011100011010101001101101001010110000110101000111112111221121212222221222112111212122122211121211122221211211212212211211111111111111", "positions_angstrom": [[5.747, 2.725, 7.833], [1.735, 3.892, 5.864], [0.318, 4.396, 8.011], [6.172, 3.172, 9.323], [6.294, 5.914, 7.693], [6.562, 4.184, 13.135], [1.728, 4.036, 10.387], [0.259, 4.372, 6.384], [9.318, 0.576, 5.603], [7.965, 4.777, 12.39], [5.131, 6.697, 5.597], [10.412, 8.252, 11.92], [0.728, 4.92, 9.507], [10.09, 9.791, 12.362], [8.843, 1.992, 6.263], [10.344, 5.91, 5.98], [7.461, 5.685, 8.795], [9.013, 8.357, 6.243], [1.593, 8.544, 7.967], [6.688, 9.199, 11.056], [6.5, 4.325, 5.642], [5.578, 8.733, 9.954], [2.064, 0.358, 13.787], [5.953, 2.95, 6.244], [1.62, 7.895, 9.446], [6.55, 8.098, 12.272], [3.918, 0.04, 8.83], [9.889, 5.063, 10.523], [8.638, 5.807, 11.344], [4.22, 8.955, 9.178], [9.634, 3.344, 5.773], [9.035, 6.769, 6.445], [1.346, 0.962, 8.635], [1.917, 1.875, 13.281], [3.066, 2.477, 12.26], [6.416, 5.857, 6.064], [0.328, 8.353, 10.32], [2.049, 9.017, 6.484], [6.784, 1.948, 10.161], [10.226, 0.905, 8.666], [7.521, 6.356, 10.26], [4.352, 7.884, 7.936], [3.193, 3.701, 6.592], [1.455, 6.331, 9.227], [5.915, 8.56, 13.734], [0.735, 9.336, 5.627], [2.991, 8.406, 10.108], [5.307, 4.964, 12.514], [9.304, 1.963, 7.832], [6.865, 1.48, 11.703], [8.743, 6.346, 8.017], [9.842, 10.011, 7.939], [0.492, 1.856, 12.319], [4.4, 3.028, 5.679], [8.111, 9.326, 10.443], [3.531, 5.275, 7.073], [4.921, 3.907, 9.998], [1.773, 2.997, 14.384], [7.236, 1.981, 5.928], [2.794, 10.474, 6.592], [9.833, 9.723, 6.339], [7.792, 6.409, 5.489], [9.847, 0.817, 11.824], [8.379, 1.303, 12.293], [3.943, 6.858, 6.7], [9.854, 0.945, 10.206], [7.516, 4.09, 9.112], [9.281, 7.1, 12.068], [2.828, 7.73, 5.886], [3.059, 2.506, 7.715], [2.815, 0.906, 7.944], [6.079, 0.083, 11.705], [6.571, 9.961, 14.245], [1.077, 7.926, 12.958], [2.892, 4.952, 17.777], [5.871, 5.2, 17.664], [0.78, 5.149, 21.893], [4.258, 7.596, 16.728], [7.89, 0.7, 15.16], [2.774, 7.107, 13.81], [2.53, 7.813, 20.788], [7.778, 5.15, 21.893], [8.316, 2.34, 16.409], [2.667, 7.796, 18.667], [7.78, 6.402, 20.31], [6.026, -0.259, 18.245], [9.529, 7.813, 20.791], [6.191, 2.443, 18.537], [7.777, 3.678, 20.506], [6.026, 2.562, 20.795], [0.778, 8.928, 20.506], [9.527, 4.002, 22.32], [7.78, -0.103, 21.899], [7.777, 1.151, 20.318], [0.857, 3.339, 16.933], [0.779, -0.104, 21.9], [6.033, 9.25, 22.321], [2.529, 3.999, 22.323], [2.515, 3.934, 16.11], [4.254, 2.907, 16.551], [7.781, 8.93, 20.502], [6.036, 7.57, 18.653], [7.703, 6.288, 18.261], [2.259, 8.567, 15.187], [6.024, 1.194, 22.272], [7.733, 7.53, 16.737], [2.527, 6.442, 22.261], [2.638, 9.076, 17.164], [6.028, 6.444, 22.263], [4.277, 5.149, 21.891], [6.448, 3.549, 16.622], [4.275, 3.676, 20.503], [9.527, 9.248, 22.324], [9.53, 1.192, 22.272], [3.599, 4.207, 11.49], [9.36, 7.614, 18.59], [5.96, 8.628, 16.856], [2.526, 1.189, 22.274], [0.51, 9.582, 14.706], [6.026, 4.004, 22.317], [4.58, 1.092, 17.578], [9.427, 2.078, 18.686], [4.313, 8.432, 13.394], [2.526, 2.559, 20.798], [0.778, 6.401, 20.308], [4.279, 6.402, 20.308], [2.531, 9.247, 22.319], [6.234, 1.425, 16.213], [9.531, 6.442, 22.265], [8.226, 10.102, 16.814], [4.357, 10.022, 16.268], [0.778, 1.149, 20.316], [6.716, 4.211, 14.723], [2.687, 5.588, 14.959], [9.527, 2.561, 20.797], [4.147, 6.283, 18.24], [4.276, 1.15, 20.316], [6.031, 7.813, 20.789], [8.359, 4.613, 17.385], [4.281, -0.104, 21.899], [4.283, 8.929, 20.505], [9.773, 0.641, 14.654], [7.651, 1.064, 18.222], [0.779, 3.676, 20.506], [9.439, 8.548, 16.982], [6.229, 7.525, 14.876], [9.648, 8.206, 15.092], [0.421, 3.651, 11.777], [9.146, 8.671, 9.22], [8.079, 7.13, 14.967], [0.845, 0.802, 18.417], [9.657, 3.304, 17.306], [3.591, 9.97, 14.455], [4.999, 6.787, 11.941], [3.06, 6.038, 12.052], [0.588, 9.592, 16.854], [6.308, 2.61, 12.701], [2.721, 0.44, 17.986]]}, "run_times": ["melt and quench of 2 cells with the learned potential PET-MAD, 64 runs (158 atoms): 2,067 to 6,569 s each on 4 vCPUs (AMD EPYC, Intel Xeon).", "r²SCAN relaxation, 126 runs (158 atoms): 96 to 869 s each on 16 vCPUs (AMD EPYC, Intel Xeon).", "HSE06 single point, 4 runs (158 atoms): 362 to 880 s each on 16 vCPUs (AMD EPYC, Intel Xeon)."]}